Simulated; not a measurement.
{"property": "hyperfine couplings of a paramagnetic defect, as ESR and ENDOR would see them", "host": "SiGe, ordered as zinc blende (the real alloy is random)", "formula": "SiGe", "defect": "an interstitial Mn", "symbol": "Mn_i", "charge": 0, "spin_S": "3/2", "method": "Every coupling is calculated by DFT, and not measured, in the plane-wave PAW program VASP 6.6.1 (a patched build), with the tensors as in Szász, Hornos, Marsman and Gali (Phys. Rev. B 88, 075202). Each is under its method's name: the screened hybrid HSE06; DD-PBE0, an unscreened hybrid with a share of 1/ε∞ = 0.081 of exact exchange (with ε∞ from HSE06 in our DFT code); the meta-GGA r²SCAN; or the GGA PBEsol. With less exact exchange a trapped carrier tends to spread further. The cell has 216 sites, on r²SCAN's lattice from our DFT code, with the Γ point alone, a cutoff of 400 eV and the PAW files Ge_GW, Mn_pv and Si_GW. The starting structure and the spin came from an earlier search over sites, shapes and spins, in r²SCAN and HSE06 in our DFT code. HSE06 relaxed it at that spin, aiming at forces under 0.05 eV/Å. Each method was then made self-consistent at that one structure and spin, from HSE06's orbitals. To show the one k-point's error, which is probably smaller in the hybrids, PBEsol was also run on a 2×2×2 Monkhorst–Pack mesh. The contact term includes VASP's perturbative term for the core's polarisation at Mn, which VASP finds with a GGA's potential in every method. It leaves out the frozen core's polarisation at Ge and Si. No quadrupole coupling is given for Ge, as the field gradient there depends too much on the PAW file or on spin–orbit coupling. No zero-field splitting is given, since this method can't give one for spins on heavier atoms or on separate anions. The calculation is scalar-relativistic, with no spin–orbit coupling, and so has no g shift and no orbital term. It has no vibrations either. Nuclear spins, moments and abundances are from EasySpin's table, after Stone (IAEA INDC(NDS)-0658 and 0650).", "lab_check": "For transition-metal guests' own nuclei, the method missed its check against 28 measured couplings: HSE06's median error in a coupling's size was 39%, with 8 within 30%. DD-PBE0's was 39%, r²SCAN's 51% and PBEsol's 48%. Even the 16 d³ and d⁵ ions of V to Fe, which have little orbital moment, were all too small in size in HSE06, by 30 to 57%. The 5 d⁷ and d⁸ ions of Co, Ni and Cu, whose orbital term is left out, were all too large, by 15 to 216%. For nuclei other than transition-metal guests' own, the method passed its check against 73 measured couplings of 45 centres: HSE06's median error in a coupling's size was 7%, with 65 within 30%. DD-PBE0's was 7%, r²SCAN's 10% and PBEsol's 19%. HSE06's median error in 16 measured quadrupole couplings' sizes was 8%, and 58 of 71 centres had the point group of their source's model. Signs weren't checked, and many of the measured values were read from abstracts or from others' tables. Another 8 measured centres have no finished calculation.", "known_error": "In tests in HSE06 on a few centres, the largest coupling of the atom with the most spin changed by up to 7% in a cell twice as large (5 centres, in SiC, AlN, Si₃N₄ and HfO₂), by up to 3% with a higher cutoff and finer grids (9 centres), and by under 1% when relaxed further (10). In the first two of those tests, weaker couplings changed by up to 11% and 6%. All of those were at the Γ point. For five more centres in smaller cells of InGaZnO₄, In₂O₃ and ZnO, three of them at a mean-value point, the higher cutoff and finer grids changed none by over 4%. In narrower gaps the spin reaches further, and the errors are larger: for Se⁺ in Si, in PBEsol, 512 sites on a mesh changed the nearest Si's coupling by about 20%, and a weaker one by over a factor of two. Each PAW file was tested on a few small radicals or free ions, against all-electron X2C in PySCF in the same functional, with the coupling's operator by our own code. Each isotope below has VASP's error in a for the worst test with s-like spin, and for the worst with pure p or d spin, whose a comes from polarisation alone, where there was such a test. Those errors are percentages of the all-electron HSE06 value, and a positive one lies on the side away from zero. With p or d spin, much of r²SCAN's and PBEsol's difference from HSE06 in a is this error in the core's treatment, so b and the atoms' spins compare the functionals more fairly. The field gradients weren't tested in that way. Quadrupole couplings of B, Zn, Ga, Ge and In may be somewhat off. Searching 47 defects again, with three times the random moves, found a state that was over 0.1 eV lower at 5 of their 154 stable charges (3%), all in oxides.", "definitions": "Couplings are for H = S·A·I, with the state's whole spin S, and include the sign of the isotope's magnetic moment. The isotropic part a is the contact term. The axial part b is half of the dipolar principal value of largest size, so an axial tensor has a + 2b along its axis and a − b across it. At g = 2, 28.0 MHz splits a line by 1 mT. Vzz is the electric field gradient's principal value of largest size, and η is |Vxx − Vyy|/|Vzz|. In the methods other than HSE06, b and Vzz are from the principal values whose axes lie nearest to HSE06's. An atom's spin is the net spin, in electrons, of all the space that is nearer to it than to any other atom, so a vacancy's is shared among its neighbours. The parts by angular momentum are those within its PAW sphere, which misses much of a diffuse orbital and can take in some of a neighbour's. Places are in Å from the defect's middle. They and the axes are in the Cartesian frame of the primitive cell below. A small v is a vacancy.", "notes": ["Another state, with S = 5/2, was relaxed too, and in HSE06 lies 0.00 eV below this one, which is too close to tell which is the ground state.", "Spin lies in the d shell of Mn. Except in high-spin d⁵ and octahedral d³, the missing orbital term can change its couplings by up to a factor of three, or even their sign."], "structure_in_HSE06": {"atoms_as_element_x_y_z_spin": ["Mn 0.00 0.00 0.00 3.60", "Si 1.38 -1.42 1.42 0.00", "Si -1.43 -1.43 -1.38 0.00", "Si -1.43 1.38 1.43 0.00", "Si 1.46 1.45 -1.46 0.01", "Ge 0.01 2.77 -0.02 -0.02", "Ge 0.02 0.01 -2.78 -0.02", "Ge 2.79 0.02 -0.02 -0.02", "Ge -0.01 0.00 2.85 -0.05", "Ge -2.86 -0.01 0.01 -0.05", "Ge -0.01 -2.86 0.00 -0.05"]}, "spin_on_all_atoms_by_element": {"HSE06": {"Ge": -0.37, "Mn": 3.6, "Si": -0.24}, "DD-PBE0": {"Ge": -0.15, "Mn": 3.16, "Si": -0.01}, "r²SCAN": {"Ge": -0.2, "Mn": 3.28, "Si": -0.09}, "PBEsol": {"Ge": -0.01, "Mn": 2.89, "Si": 0.11}, "PBEsol on the mesh": {"Ge": 0.01, "Mn": 2.85, "Si": 0.14}}, "isotopes": {"⁵⁵Mn": {"I": "5/2", "γ/2π_MHz/T": 10.529, "Q_barn": 0.33, "natural_abundance_percent": 100.0, "tests_on_radicals": {"with pure d spin": {"all_electron_a_in_HSE06_MHz": -291, "VASP's_error_percent": {"HSE06": -9, "r²SCAN": 13, "PBEsol": 0}}}}, "²⁹Si": {"I": "1/2", "γ/2π_MHz/T": -8.465, "natural_abundance_percent": 4.6832, "tests_on_radicals": {"with s-like spin": {"all_electron_a_in_HSE06_MHz": -416, "VASP's_error_percent": {"HSE06": 1, "r²SCAN": -5, "PBEsol": 2}}, "with pure p spin": {"all_electron_a_in_HSE06_MHz": -145, "VASP's_error_percent": {"HSE06": 3, "r²SCAN": -15, "PBEsol": 8}}, "VASP's_error_in_b_in_HSE06_percent": -1}}, "⁷³Ge": {"I": "9/2", "γ/2π_MHz/T": -1.49, "Q_barn": -0.19, "natural_abundance_percent": 7.73, "tests_on_radicals": {"with s-like spin": {"all_electron_a_in_HSE06_MHz": -209, "VASP's_error_percent": {"HSE06": 1, "r²SCAN": -2, "PBEsol": 1}}, "with pure p spin": {"all_electron_a_in_HSE06_MHz": -60.2, "VASP's_error_percent": {"HSE06": -3, "r²SCAN": -14, "PBEsol": 0}}, "VASP's_error_in_b_in_HSE06_percent": 1}}}, "about_the_shells": "No symmetry was imposed on the runs. The approximate point group has those of the crystal's operations that keep the nearby atoms within 0.07 Å (0.2 Å in a flexible network, if its bonds match), and the main spins and their couplings within 15%, in HSE06 or on a mesh if one was run. Spins and tensors are averaged over it, since the supercell and its k-point often have less symmetry than the defect. Where they split like nuclei by more than that, the group found is too low. A shell is the nuclei of one element that lie about as far from the defect's middle and whose principal values match within about 5% of the largest, by symmetry or by chance. Its values are their mean, and its place, neighbours and axis are those of one of them. Only the defect's own atoms, those with the most spin and the most strongly coupled are given, and none that lies nearly as close to the defect's image in the next cell. The values are for one frozen structure, whose spin can be gathered on fewer atoms than ESR finds. A real centre that hops or tunnels between like distortions shows their average, and one on another of the host's sites may differ.", "approximate_point_group": "C3v", "shells": [{"nucleus": "⁵⁵Mn", "count": 1, "role": "the defect's own and the one with the most spin in HSE06", "place_Å": "0.00 0.00 0.00", "spin_on_each_atom": {"HSE06": 3.605, "DD-PBE0": 3.156, "r²SCAN": 3.279, "PBEsol": 2.893, "PBEsol on the mesh": 2.855}, "spin_in_its_sphere_in_HSE06": {"s": 0.022, "p": 0.019, "d": 3.483}, "isotropic_a_MHz": {"HSE06": -145, "DD-PBE0": -113, "r²SCAN": -79.5, "PBEsol": -99.4, "PBEsol on the mesh": -97.2}, "core's_part_of_a_in_HSE06_MHz": -290, "axial_b_MHz": {"HSE06": 9.63, "DD-PBE0": 12.5, "r²SCAN": 10.3, "PBEsol": 11.7, "PBEsol on the mesh": 13.8}, "principal_values_in_HSE06_MHz": [-154, -154, -125], "axis_of_b_in_HSE06": "0.58 0.58 -0.58", "quadrupole_coupling_eQVzz/h_MHz": {"HSE06": 24.2, "DD-PBE0": 27.3, "r²SCAN": 24.0, "PBEsol": 24.5, "PBEsol on the mesh": 28.5}, "η_in_HSE06": 0.0}, {"nucleus": "²⁹Si", "count": 3, "place_Å": "-1.43 1.38 1.43", "from_the_nearest_atom_with_the_most_spin_Å": 2.45, "neighbours": "4 Ge at 2.39 to 2.48 Å and 1 Mn at 2.45 Å", "spin_on_each_atom": {"HSE06": -0.004, "DD-PBE0": 0.023, "r²SCAN": 0.019, "PBEsol": 0.041, "PBEsol on the mesh": 0.034}, "spin_in_its_sphere_in_HSE06": {"s": -0.009, "p": 0.003, "d": -0.003}, "isotropic_a_MHz": {"HSE06": 29.5, "DD-PBE0": 20.4, "r²SCAN": 18.5, "PBEsol": 17.1, "PBEsol on the mesh": 15.5}, "axial_b_MHz": {"HSE06": 2.0, "DD-PBE0": 1.59, "r²SCAN": 1.97, "PBEsol": 1.44, "PBEsol on the mesh": 1.31}, "principal_values_in_HSE06_MHz": [33.5, 27.5, 27.4], "axis_of_b_in_HSE06": "0.60 -0.52 -0.60"}, {"nucleus": "²⁹Si", "count": 1, "place_Å": "1.46 1.45 -1.46", "from_the_nearest_atom_with_the_most_spin_Å": 2.53, "neighbours": "4 Ge at 2.38 to 2.43 Å and 1 Mn at 2.53 Å", "spin_on_each_atom": {"HSE06": 0.012, "DD-PBE0": 0.032, "r²SCAN": 0.029, "PBEsol": 0.05, "PBEsol on the mesh": 0.04}, "spin_in_its_sphere_in_HSE06": {"s": -0.002, "p": 0.005, "d": 0.001}, "isotropic_a_MHz": {"HSE06": 5.52, "DD-PBE0": 6.09, "r²SCAN": 3.65, "PBEsol": 4.8, "PBEsol on the mesh": 4.67}, "axial_b_MHz": {"HSE06": 1.05, "DD-PBE0": 1.15, "r²SCAN": 1.26, "PBEsol": 1.23, "PBEsol on the mesh": 0.95}, "principal_values_in_HSE06_MHz": [7.61, 4.47, 4.47], "axis_of_b_in_HSE06": "0.58 0.58 -0.58"}, {"nucleus": "⁷³Ge", "count": 1, "place_Å": "2.83 2.83 -2.83", "from_the_nearest_atom_with_the_most_spin_Å": 4.9, "neighbours": "4 Si at 2.38 to 2.40 Å", "spin_on_each_atom": {"HSE06": 0.011, "DD-PBE0": 0.017, "r²SCAN": 0.018, "PBEsol": 0.024, "PBEsol on the mesh": 0.02}, "spin_in_its_sphere_in_HSE06": {"s": 0.003, "p": 0.011, "d": -0.001}, "isotropic_a_MHz": {"HSE06": -3.65, "DD-PBE0": -3.94, "r²SCAN": -4.33, "PBEsol": -3.65, "PBEsol on the mesh": -4.32}, "axial_b_MHz": {"HSE06": -0.42, "DD-PBE0": -0.51, "r²SCAN": -0.53, "PBEsol": -0.64, "PBEsol on the mesh": -0.54}, "principal_values_in_HSE06_MHz": [-4.48, -3.23, -3.23], "axis_of_b_in_HSE06": "0.58 0.58 -0.58"}, {"nucleus": "⁷³Ge", "count": 3, "place_Å": "0.01 2.77 -0.02", "from_the_nearest_atom_with_the_most_spin_Å": 2.77, "spin_on_each_atom": {"HSE06": -0.016, "DD-PBE0": 0.003, "r²SCAN": -0.001, "PBEsol": 0.016, "PBEsol on the mesh": 0.013}, "spin_in_its_sphere_in_HSE06": {"s": 0.002, "d": -0.001}, "isotropic_a_MHz": {"HSE06": -3.08, "DD-PBE0": -2.63, "r²SCAN": -2.82, "PBEsol": -2.34, "PBEsol on the mesh": -2.62}, "axial_b_MHz": {"HSE06": -0.63, "DD-PBE0": -0.71, "r²SCAN": -0.73, "PBEsol": -0.78, "PBEsol on the mesh": -0.71}, "principal_values_in_HSE06_MHz": [-4.35, -2.73, -2.17], "axis_of_b_in_HSE06": "0.69 -0.22 -0.69"}, {"nucleus": "²⁹Si", "count": 3, "place_Å": "-4.19 -1.41 1.41", "from_the_nearest_atom_with_the_most_spin_Å": 4.64, "neighbours": "4 Ge at 2.38 to 2.40 Å", "spin_on_each_atom": {"HSE06": -0.004, "DD-PBE0": 0.0, "r²SCAN": 0.0, "PBEsol": 0.001, "PBEsol on the mesh": 0.003}, "spin_in_its_sphere_in_HSE06": {"s": 0.001, "p": 0.003, "d": -0.001}, "isotropic_a_MHz": {"HSE06": -3.5, "DD-PBE0": -4.49, "r²SCAN": -5.04, "PBEsol": -4.85, "PBEsol on the mesh": -5.16}, "axial_b_MHz": {"HSE06": -0.41, "DD-PBE0": -0.4, "r²SCAN": -0.41, "PBEsol": -0.38, "PBEsol on the mesh": -0.36}, "principal_values_in_HSE06_MHz": [-4.31, -3.22, -2.96], "axis_of_b_in_HSE06": "0.66 0.53 -0.53"}, {"nucleus": "²⁹Si", "count": 6, "place_Å": "-1.39 4.15 -1.39", "from_the_nearest_atom_with_the_most_spin_Å": 4.59, "neighbours": "4 Ge at 2.40 Å", "spin_on_each_atom": {"HSE06": -0.004, "DD-PBE0": 0.0, "r²SCAN": -0.002, "PBEsol": 0.002, "PBEsol on the mesh": 0.003}, "spin_in_its_sphere_in_HSE06": {"s": -0.001}, "isotropic_a_MHz": {"PBEsol": 0.29, "PBEsol on the mesh": -1.8}, "axial_b_MHz": {"HSE06": -0.28, "DD-PBE0": -0.28, "r²SCAN": -0.29, "PBEsol": -0.3, "PBEsol on the mesh": -0.23}, "principal_values_in_HSE06_MHz": [3.96, 3.83, 3.06], "axis_of_b_in_HSE06": "-0.37 0.85 -0.37"}, {"nucleus": "²⁹Si", "count": 3, "place_Å": "6.94 1.39 -6.95", "from_the_nearest_atom_with_the_most_spin_Å": 9.91, "neighbours": "4 Ge at 2.40 Å", "spin_on_each_atom": {"HSE06": -0.002, "DD-PBE0": -0.001, "r²SCAN": -0.001, "PBEsol": 0.0, "PBEsol on the mesh": 0.0}, "spin_in_its_sphere_in_HSE06": {"s": -0.001}, "isotropic_a_MHz": {"PBEsol": 2.85, "PBEsol on the mesh": 0.15}, "axial_b_MHz": {"HSE06": 0.09, "DD-PBE0": 0.1, "r²SCAN": 0.11, "PBEsol": 0.13, "PBEsol on the mesh": 0.05}, "principal_values_in_HSE06_MHz": [3.81, 3.56, 3.53], "axis_of_b_in_HSE06": "0.11 0.99 -0.11"}], "agreement_between_methods": {"about": "Each is against HSE06. The overlap is 1 − Σ|s − s′|/Σ(|s| + |s′|) over all atoms, and is 1 where their spins are the same. The counts and the mean are over the shells above that have a principal value of 5 MHz or more in HSE06, and the mean is of the changes' sizes, in the principal value whose axis lies nearest to that of HSE06's largest.", "DD-PBE0": {"overlap_of_the_atoms'_spins": 0.89, "shells_with_the_same_sign_of_a": "3 of 3", "same_strongest_shell": true, "mean_change_in_the_largest_principal_value_percent": 20}, "r²SCAN": {"overlap_of_the_atoms'_spins": 0.92, "shells_with_the_same_sign_of_a": "3 of 3", "same_strongest_shell": true, "mean_change_in_the_largest_principal_value_percent": 31}, "PBEsol": {"overlap_of_the_atoms'_spins": 0.82, "shells_with_the_same_sign_of_a": "3 of 3", "same_strongest_shell": true, "mean_change_in_the_largest_principal_value_percent": 24}}, "host_crystal": {"space_group": "F-43m", "primitive_cell_Å": ["2.7734 -2.7734 0.0000", "-2.7734 0.0000 -2.7734", "2.7734 2.7734 0.0000"], "supercell_matrix": [[3, 6, 3], [3, 0, 3], [3, 0, -3]], "nearest_image_Å": 16.6}, "run_times": ["a rough start in PBEsol or PBEsol+U, an HSE06 relaxation, and the couplings in HSE06 and then in the three other methods, and in PBEsol on a mesh, in VASP (217 atoms): 20,263 s on 32 vCPUs (AMD EPYC).", "a rough start in PBEsol or PBEsol+U and an HSE06 relaxation of the other state, in VASP (217 atoms): 3,374 s on 32 vCPUs (Intel Xeon)."]}